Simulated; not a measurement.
{"formula": "NiRu2Al3", "space_group": "Cmmm", "property": "orbital make-up of the electronic states", "method": {"name": "r²SCAN, with Löwdin's projections of the states", "program": "our DFT code", "known_error": "In our tests on 61 crystals, our DFT code and VASP agreed within 0.05 eV on a centre and 1 point on a share nine times in ten, but another choice of orbitals often changes a share by 10 to 60% of itself, and typically moves a centre by 0.1 eV, or by 0.3 for an early metal's d and 0.7 for a metal's p."}, "notes": ["Our DFT code projects the states on free atoms' orbitals, made orthogonal by Löwdin's method, and our own script averages over energy, so counts and shares are approximate.", "A shell's centre is the mean energy of the middle 80% of its filled states, over all its element's atoms, and its marks are the means around their 10% and 90% points. Its count includes its share of the bonds, so a formally empty shell has one too.", "Energies are from the Fermi level, and states are counted down to −12 eV, or −17 for Al 3p. A shell may have gaps between its marks, so its centre is a mean and needn't be a level. Weight in a distant band can pull a mark far out, and the centre too.", "Densities of states are of both spins, and are converged to about 5%, except beside narrow peaks and in dips. Those at the Fermi level are averaged over about 0.1 eV, so beside a steep edge they take in its tail.", "The rest of the states lies in shells that aren't named, such as most elements' outer s, or in no orbital, as between the atoms. Most metals' empty p shells aren't projected on, so their neighbours' counts and shares take in part of that weight."], "structure": {"cell": {"a": 4.105, "b": 12.364, "c": 3.023}, "sites": [["Ni", "2a", 0, 0, 0], ["Ru", "4i", 0, 0.3393, 0], ["Al", "2c", 0.5, 0, 0.5], ["Al", "4j", 0, 0.1682, 0.5]], "relaxed_in": "r²SCAN", "starting_structure": "a calculated one from the Alexandria database"}, "values": {"filled_shells": {"Ni 3d": {"electrons_per_atom": 8.9, "centre_eV": -1.89, "lower_mark_eV": -3.6, "upper_mark_eV": -0.9}, "Ru 4d": {"electrons_per_atom": 7.7, "centre_eV": -2.32, "lower_mark_eV": -5.0, "upper_mark_eV": -0.6}, "Al 3p": {"electrons_per_atom": 2.1, "centre_eV": -3.97, "lower_mark_eV": -7.5, "upper_mark_eV": -1.2}}, "states_at_the_fermi_level_per_eV_per_atom": 0.22, "mean_states_per_eV_per_atom_in_ranges_from_the_fermi_level": {"−1.5 to 0 eV": 1.11, "−0.3 to 0 eV": 0.29, "0 to 0.3 eV": 0.2, "0 to 1.5 eV": 0.26}, "shares_at_the_fermi_level_percent": {"Ru 4d": 51, "Al 3p": 25, "Ni 3d": 13, "the rest": 11}, "states_at_the_fermi_level_per_eV_per_atom_of_its_element": {"Ni 3d": 0.18, "Ru 4d": 0.34, "Al 3p": 0.11}}, "ground_state": {"method": "r²SCAN", "program": "our DFT code", "energy_above_hull_meV_per_atom": 0, "magnetic_order": "none"}, "notes_on_the_results": {"notes": ["Within 1.5 eV of the Fermi level the density of states, per eV and atom and averaged over about 0.1 eV, is highest (2.03) at −1.45 eV. It stays above half of that from −2.23 to −0.88 eV, which reaches beyond those 1.5 eV. Within 1.5 eV of the Fermi level it is lowest (0.16) at +0.55 eV."]}, "run_times": {"this_property": ["Our DFT code, r²SCAN single point with density of states (6 atoms, 972 k-points, 6,358-point k-mesh for the density of states): 16 s on 16 vCPUs (AMD EPYC)."]}}